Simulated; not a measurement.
{"formula": "La2TiPd9", "space_group": "P4/mmm", "property": "optical response and colour of a metal", "method": {"name": "r²SCAN", "program": "dft", "known_error": "In our tests on 21 metals, its reflectance near 633 nm missed the measured one by 4 percentage points in the median, but by 19 to 28 in copper, TiN and AuAl₂, and in an earlier test by 38 in VN."}, "notes": ["The spectrum is that of independent particles, without local fields or spin–orbit coupling. The free electrons' damping isn't calculated, but taken as 0.1 eV. The transitions between bands are smeared by 0.1 eV, and their lifetimes, which would smooth peaks and dips, are left out.", "A reflectance is a flat surface's at normal incidence, and the colour is that of its mirror reflection in daylight. They and ε are means over polarisations. The film is free-standing and has that mean ε, and the sunlight is AM1.5G. The sphere is far smaller than the wavelength, and a value for a range is a mean over photon energy.", "r²SCAN misplaces the f levels of La, so the transitions from or to them are unreliable.", "The lowest plasmon is taken as the first energy at which ε₁ rises through zero with an ε₂ under 2, or under 5 if that zero is sharp. The strongest peak of energy loss can lie far higher. Over 8 eV ε₁ often grazes zero, so the plasmon can be many eV wide, and another zero could have counted. Its energy hasn't been tested against measurement."], "values": {"unscreened_plasma_energy_of_free_electrons_eV": 3.59, "polarisation_of_plasmon_and_onset": "none, as they are those of the mean ε", "lowest_plasmon_eV": 10.01, "interband_onset_eV": null, "reflectance_percent": {"450 nm": 54, "550 nm": 51, "633 nm": 51, "650 nm": 51}, "permittivity_at_633_nm": {"ε1": 11, "ε2": 23}, "interband_ε2": {"0.5 eV": 23, "0.75 eV": 9.1, "1 eV": 9.5, "1.25 eV": 18, "1.5 eV": 25, "2 eV": 23, "3 eV": 22, "5 eV": 11}, "colour_CIELAB": {"L*": 77, "a*": 1, "b*": -2, "C*": 2}, "sunlight_absorbed_by_an_opaque_piece_percent": 49, "daylight_through_a_10_nm_film_percent": 19, "width_of_hyperbolic_range_eV": 0.0, "absorption_of_a_small_sphere_in_water_um2_per_um3": {"400 to 700 nm": 9.6, "700 to 1350 nm": 3.2}, "mean_interband_ε2_from_800_to_2500_nm": 15}, "structure": {"cell": {"a": 4.109, "c": 12.259}, "sites": [["La", "2g", 0, 0, 0.3266], ["Ti", "1a", 0, 0, 0], ["Pd", "1c", 0.5, 0.5, 0], ["Pd", "2e", 0, 0.5, 0.5], ["Pd", "2h", 0.5, 0.5, 0.3233], ["Pd", "4i", 0, 0.5, 0.1459]], "relaxed_in": "r²SCAN", "starting_structure": "a calculated one from the Alexandria database"}, "ground_state": {"method": "r²SCAN", "program": "dft", "energy_above_hull_meV_per_atom": 21, "magnetic_order": "none"}, "notes_on_the_results": {"notes": ["The free electrons' plasma energy is 3.59 eV (3.6 across c and 3.7 along c). The mean ε₁ first rises through zero at 0.76 eV, but with an ε₂ of 12 that is too damped to count as a plasmon. The lowest zero that is sharp, or has little loss, is the plasmon at 10.01 eV.", "Up to 8 eV, the mean ε₂ of the transitions between bands has a local peak of 26 at 1.6 eV. It is already over 1 at 0.3 eV, the lowest energy that is looked at, so no onset is given. A clear window, in which it stays under 1 just above the plasmon, is looked for only where the plasmon lies under 5 eV.", "Between 0.5 and 5 eV, a small sphere of it in water absorbs with its most prominent peak at 0.80 eV, where its cross-section for each volume is 6.3 μm² per μm³ and ε is −2.4 + 8.2i for the polarisation that absorbs most. By 5 eV that cross-section has risen further, to 47. The sphere's plasmon needs ε₁ near −3.5 and a small ε₂.", "From 0.72 eV to 0.82 eV, ε₁ is negative for one polarisation and positive for another, and that is the widest of several such stretches. But to count as hyperbolic it has to be larger in size than ε₂ in both, and no such range is 0.05 eV wide. Within that stretch it comes nearest at 0.79 eV, where ε is 5.6 + 12i across c and −3.4 + 8.5i along c."]}, "run_times": {"this_property": ["r²SCAN single point with independent-particle optics (12 atoms, 288 k-points, 235 bands, k·p interpolation between the k-points): 4.3 min on 4 vCPUs (AMD EPYC)."]}}